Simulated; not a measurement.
{"material": "amorphous GaLuO₃ on 4H-SiC", "family": "amorphous insulators on GaN and silicon carbide", "design": {"channel": "4H-SiC", "host": "Ga", "guest": "Lu", "share": 0.5, "nitrogen": 0}, "what": "one periodic stack of amorphous GaLuO₃ and 4H-SiC(0001), with two interfaces", "formula": "Ga21Lu21C120H24O75Si120", "method": "Quenched from the melt with the learned potential PET-MAD, and partly relaxed in r²SCAN with the channel's inner planes held. The barriers use this stack's line-up, HSE06 edges for the channel, and dielectric-dependent PBE0 edges for the vibrating glass. The channel is two mirrored halves, whose backs are capped with hydrogen and face each other across a gap.", "check_against_measurements": {"summary": "Barriers for holes were compared with 18 photoemission values from three groups, mostly of simple oxides on GaN. A change of insulator within one group's values was 0.63 eV off, against 1.03 eV for predicting no change, but among the metal oxides alone it was hardly better than predicting no change. Barriers for electrons failed the same check (1.6 eV off, no better than no change), and oxynitrides, the interface's own dipole and the other properties are unchecked.", "properties": {"barrier for holes": {"bar": "missed, with an error in a change of 0.63 eV, where 0.5 was allowed and predicting no change gives 1.03", "least_change_taken_as_resolved": "0.65 eV"}}, "failed": {"barrier for electrons": "an error in a change of 1.63 eV, against a bar of 0.50 and 1.60 for predicting no change"}}, "known_limit": "Against 12 measured cases on GaN and SiC, ten of this method's conduction edges were within about 0.8 eV, as often high as low. MgO's was about 3 eV too low, and that of an oxide of Al and Ti 1.5 eV too high. So a change in the barrier for electrons between insulators was no better than predicting none.", "caveats": ["By our own rule, a cell is partly crystallised if its cations' strongest Bragg peak is over half a perfect crystal's. Glassy ones have 0.15 to 0.4 of it, and some lie between.", "The hybrid's gaps of these glasses can miss those of real films by about 2 eV either way. Silica's is 9.9 eV against a measured 8.9 (Afanas'ev and Stesmans, 2000), and MgO's barriers on GaN are 2.3 eV for holes and 0.1 for electrons, against a measured 1.2 and 2.8 (Supardan and colleagues, 2019)."], "quench_ps": 13.8, "partly_crystallised": false, "strongest_bragg_peak_of_the_cations": 0.291, "barriers_ev": {"electrons": -0.316, "holes": 2.403}, "r2scan_gap_at_one_k_point_ev": 2.213, "largest_force_left_ev_angstrom": 0.08, "structure_from_learned_potential": {"lattice_angstrom": [[9.228, 5.328, 0.0], [-9.228, 5.328, 0.0], [0.0, 0.0, 44.998]], "sites_fractional": [["Si", 0.9996, 0.5031, 0.6103], ["Si", 0.1661, 0.8374, 0.6095], ["Si", 0.9972, 0.0028, 0.6084], ["Si", 0.1633, 0.3355, 0.6087], ["Si", 0.3337, 0.6674, 0.6102], ["Si", 0.3309, 0.1646, 0.6068], ["Si", 0.4968, 0.4989, 0.6099], ["Si", 0.663, 0.8348, 0.6095], ["Si", 0.4968, 0.0035, 0.6106], ["Si", 0.6675, 0.3339, 0.61], ["Si", 0.8339, 0.6737, 0.6087], ["Si", 0.8299, 0.1665, 0.609], ["C", 0.1659, 0.6691, 0.5963], ["C", 0.3318, 0.9989, 0.5944], ["C", 0.1641, 0.1685, 0.5947], ["C", 0.3319, 0.5004, 0.5952], ["C", 0.4985, 0.8365, 0.596], ["C", 0.5003, 0.334, 0.5955], ["C", 0.6636, 0.6677, 0.5958], ["C", 0.8304, 0.0005, 0.5951], ["C", 0.6646, 0.1671, 0.5955], ["C", 0.833, 0.5038, 0.5959], ["C", 0.0009, 0.8379, 0.5949], ["C", 0.9964, 0.335, 0.5955], ["Si", 0.1665, 0.6671, 0.5537], ["Si", 0.3332, 0.9992, 0.5528], ["Si", 0.166, 0.167, 0.5528], ["Si", 0.3332, 0.5001, 0.5533], ["Si", 0.4997, 0.8341, 0.5536], ["Si", 0.5005, 0.3338, 0.5533], ["Si", 0.6657, 0.6667, 0.5534], ["Si", 0.8325, 0.9999, 0.553], ["Si", 0.6661, 0.1665, 0.5534], ["Si", 0.8333, 0.5005, 0.5535], ["Si", 0.0005, 0.8341, 0.5529], ["Si", 0.9992, 0.3339, 0.5533], ["C", 0.1667, 0.5, 0.5392], ["C", 0.3333, 0.8333, 0.5392], ["C", 0.1667, 1.0, 0.5392], ["C", 0.3333, 0.3333, 0.5392], ["C", 0.5, 0.6667, 0.5392], ["C", 0.5, 0.1667, 0.5392], ["C", 0.6667, 0.5, 0.5392], ["C", 0.8333, 0.8333, 0.5392], ["C", 0.6667, 1.0, 0.5392], ["C", 0.8333, 0.3333, 0.5392], ["C", 0.0, 0.6667, 0.5392], ["C", 0.0, 0.1667, 0.5392], ["Si", 0.1667, 0.5, 0.4971], ["Si", 0.3333, 0.8333, 0.4971], ["Si", 0.1667, 1.0, 0.4971], ["Si", 0.3333, 0.3333, 0.4971], ["Si", 0.5, 0.6667, 0.4971], ["Si", 0.5, 0.1667, 0.4971], ["Si", 0.6667, 0.5, 0.4971], ["Si", 0.8333, 0.8333, 0.4971], ["Si", 0.6667, 1.0, 0.4971], ["Si", 0.8333, 0.3333, 0.4971], ["Si", 0.0, 0.6667, 0.4971], ["Si", 0.0, 0.1667, 0.4971], ["C", 0.1667, 0.6667, 0.4831], ["C", 0.3333, 0.0, 0.4831], ["C", 0.1667, 0.1667, 0.4831], ["C", 0.3333, 0.5, 0.4831], ["C", 0.5, 0.8333, 0.4831], ["C", 0.5, 0.3333, 0.4831], ["C", 0.6667, 0.6667, 0.4831], ["C", 0.8333, 0.0, 0.4831], ["C", 0.6667, 0.1667, 0.4831], ["C", 0.8333, 0.5, 0.4831], ["C", 0.0, 0.8333, 0.4831], ["C", 0.0, 0.3333, 0.4831], ["Si", 0.1667, 0.6667, 0.4411], ["Si", 0.3333, 0.0, 0.4411], ["Si", 0.1667, 0.1667, 0.4411], ["Si", 0.3333, 0.5, 0.4411], ["Si", 0.5, 0.8333, 0.4411], ["Si", 0.5, 0.3333, 0.4411], ["Si", 0.6667, 0.6667, 0.4411], ["Si", 0.8333, 0.0, 0.4411], ["Si", 0.6667, 0.1667, 0.4411], ["Si", 0.8333, 0.5, 0.4411], ["Si", 0.0, 0.8333, 0.4411], ["Si", 0.0, 0.3333, 0.4411], ["C", 1.0, 0.5, 0.4273], ["C", 0.1667, 0.8333, 0.4273], ["C", 0.0, 0.0, 0.4273], ["C", 0.1667, 0.3333, 0.4273], ["C", 0.3333, 0.6667, 0.4273], ["C", 0.3333, 0.1667, 0.4273], ["C", 0.5, 0.5, 0.4273], ["C", 0.6667, 0.8333, 0.4273], ["C", 0.5, 1.0, 0.4273], ["C", 0.6667, 0.3333, 0.4273], ["C", 0.8333, 0.6667, 0.4273], ["C", 0.8333, 0.1667, 0.4273], ["Si", 1.0, 0.5, 0.3852], ["Si", 0.1667, 0.8333, 0.3852], ["Si", 0.0, 0.0, 0.3852], ["Si", 0.1667, 0.3333, 0.3852], ["Si", 0.3333, 0.6667, 0.3852], ["Si", 0.3333, 0.1667, 0.3852], ["Si", 0.5, 0.5, 0.3852], ["Si", 0.6667, 0.8333, 0.3852], ["Si", 0.5, 1.0, 0.3852], ["Si", 0.6667, 0.3333, 0.3852], ["Si", 0.8333, 0.6667, 0.3852], ["Si", 0.8333, 0.1667, 0.3852], ["C", 0.1667, 0.6667, 0.3712], ["C", 0.3333, 0.0, 0.3712], ["C", 0.1667, 0.1667, 0.3712], ["C", 0.3333, 0.5, 0.3712], ["C", 0.5, 0.8333, 0.3712], ["C", 0.5, 0.3333, 0.3712], ["C", 0.6667, 0.6667, 0.3712], ["C", 0.8333, 0.0, 0.3712], ["C", 0.6667, 0.1667, 0.3712], ["C", 0.8333, 0.5, 0.3712], ["C", 0.0, 0.8333, 0.3712], ["C", 0.0, 0.3333, 0.3712], ["H", 0.1667, 0.6667, 0.3474], ["H", 0.3333, 0.0, 0.3474], ["H", 0.1667, 0.1667, 0.3474], ["H", 0.3333, 0.5, 0.3474], ["H", 0.5, 0.8333, 0.3474], ["H", 0.5, 0.3333, 0.3474], ["H", 0.6667, 0.6667, 0.3474], ["H", 0.8333, 0.0, 0.3474], ["H", 0.6667, 0.1667, 0.3474], ["H", 0.8333, 0.5, 0.3474], ["H", 0.0, 0.8333, 0.3474], ["H", 0.0, 0.3333, 0.3474], ["Si", 0.9974, 0.5004, 0.0033], ["Si", 0.1644, 0.8309, 0.0002], ["Si", 0.9987, 0.9978, 0.9988], ["Si", 0.1643, 0.3327, 0.0019], ["Si", 0.3275, 0.6658, 0.0004], ["Si", 0.3281, 0.1637, 0.9991], ["Si", 0.4951, 0.4996, 0.9984], ["Si", 0.665, 0.8311, 0.9995], ["Si", 0.4977, 0.9997, 0.0], ["Si", 0.6625, 0.3334, 0.9987], ["Si", 0.8328, 0.6657, 0.999], ["Si", 0.8284, 0.1629, 0.0006], ["C", 0.1638, 0.6672, 0.0152], ["C", 0.3301, 0.9992, 0.0136], ["C", 0.1634, 0.1645, 0.0137], ["C", 0.3309, 0.4996, 0.0142], ["C", 0.4987, 0.8325, 0.0137], ["C", 0.4949, 0.3318, 0.0125], ["C", 0.6644, 0.6638, 0.0129], ["C", 0.8321, 0.9975, 0.0133], ["C", 0.6641, 0.1674, 0.0137], ["C", 0.8288, 0.499, 0.014], ["C", 0.9982, 0.8325, 0.0137], ["C", 0.9967, 0.3312, 0.0149], ["Si", 0.1666, 0.6674, 0.0566], ["Si", 0.3327, 0.0001, 0.0558], ["Si", 0.1661, 0.1659, 0.0559], ["Si", 0.3335, 0.5001, 0.056], ["Si", 0.5001, 0.8332, 0.0557], ["Si", 0.499, 0.3331, 0.0553], ["Si", 0.6662, 0.6659, 0.0554], ["Si", 0.8332, 0.9992, 0.0557], ["Si", 0.6662, 0.167, 0.0557], ["Si", 0.832, 0.4999, 0.056], ["Si", 0.9995, 0.8332, 0.0557], ["Si", 0.9994, 0.3327, 0.0566], ["C", 0.1667, 0.5, 0.0698], ["C", 0.3333, 0.8333, 0.0698], ["C", 0.1667, 1.0, 0.0698], ["C", 0.3333, 0.3333, 0.0698], ["C", 0.5, 0.6667, 0.0698], ["C", 0.5, 0.1667, 0.0698], ["C", 0.6667, 0.5, 0.0698], ["C", 0.8333, 0.8333, 0.0698], ["C", 0.6667, 1.0, 0.0698], ["C", 0.8333, 0.3333, 0.0698], ["C", 0.0, 0.6667, 0.0698], ["C", 0.0, 0.1667, 0.0698], ["Si", 0.1667, 0.5, 0.1119], ["Si", 0.3333, 0.8333, 0.1119], ["Si", 0.1667, 1.0, 0.1119], ["Si", 0.3333, 0.3333, 0.1119], ["Si", 0.5, 0.6667, 0.1119], ["Si", 0.5, 0.1667, 0.1119], ["Si", 0.6667, 0.5, 0.1119], ["Si", 0.8333, 0.8333, 0.1119], ["Si", 0.6667, 1.0, 0.1119], ["Si", 0.8333, 0.3333, 0.1119], ["Si", 0.0, 0.6667, 0.1119], ["Si", 0.0, 0.1667, 0.1119], ["C", 0.1667, 0.6667, 0.1259], ["C", 0.3333, 0.0, 0.1259], ["C", 0.1667, 0.1667, 0.1259], ["C", 0.3333, 0.5, 0.1259], ["C", 0.5, 0.8333, 0.1259], ["C", 0.5, 0.3333, 0.1259], ["C", 0.6667, 0.6667, 0.1259], ["C", 0.8333, 0.0, 0.1259], ["C", 0.6667, 0.1667, 0.1259], ["C", 0.8333, 0.5, 0.1259], ["C", 0.0, 0.8333, 0.1259], ["C", 0.0, 0.3333, 0.1259], ["Si", 0.1667, 0.6667, 0.1679], ["Si", 0.3333, 0.0, 0.1679], ["Si", 0.1667, 0.1667, 0.1679], ["Si", 0.3333, 0.5, 0.1679], ["Si", 0.5, 0.8333, 0.1679], ["Si", 0.5, 0.3333, 0.1679], ["Si", 0.6667, 0.6667, 0.1679], ["Si", 0.8333, 0.0, 0.1679], ["Si", 0.6667, 0.1667, 0.1679], ["Si", 0.8333, 0.5, 0.1679], ["Si", 0.0, 0.8333, 0.1679], ["Si", 0.0, 0.3333, 0.1679], ["C", 1.0, 0.5, 0.1817], ["C", 0.1667, 0.8333, 0.1817], ["C", 0.0, 0.0, 0.1817], ["C", 0.1667, 0.3333, 0.1817], ["C", 0.3333, 0.6667, 0.1817], ["C", 0.3333, 0.1667, 0.1817], ["C", 0.5, 0.5, 0.1817], ["C", 0.6667, 0.8333, 0.1817], ["C", 0.5, 1.0, 0.1817], ["C", 0.6667, 0.3333, 0.1817], ["C", 0.8333, 0.6667, 0.1817], ["C", 0.8333, 0.1667, 0.1817], ["Si", 1.0, 0.5, 0.2238], ["Si", 0.1667, 0.8333, 0.2238], ["Si", 0.0, 0.0, 0.2238], ["Si", 0.1667, 0.3333, 0.2238], ["Si", 0.3333, 0.6667, 0.2238], ["Si", 0.3333, 0.1667, 0.2238], ["Si", 0.5, 0.5, 0.2238], ["Si", 0.6667, 0.8333, 0.2238], ["Si", 0.5, 1.0, 0.2238], ["Si", 0.6667, 0.3333, 0.2238], ["Si", 0.8333, 0.6667, 0.2238], ["Si", 0.8333, 0.1667, 0.2238], ["C", 0.1667, 0.6667, 0.2378], ["C", 0.3333, 0.0, 0.2378], ["C", 0.1667, 0.1667, 0.2378], ["C", 0.3333, 0.5, 0.2378], ["C", 0.5, 0.8333, 0.2378], ["C", 0.5, 0.3333, 0.2378], ["C", 0.6667, 0.6667, 0.2378], ["C", 0.8333, 0.0, 0.2378], ["C", 0.6667, 0.1667, 0.2378], ["C", 0.8333, 0.5, 0.2378], ["C", 0.0, 0.8333, 0.2378], ["C", 0.0, 0.3333, 0.2378], ["H", 0.1667, 0.6667, 0.2616], ["H", 0.3333, 0.0, 0.2616], ["H", 0.1667, 0.1667, 0.2616], ["H", 0.3333, 0.5, 0.2616], ["H", 0.5, 0.8333, 0.2616], ["H", 0.5, 0.3333, 0.2616], ["H", 0.6667, 0.6667, 0.2616], ["H", 0.8333, 0.0, 0.2616], ["H", 0.6667, 0.1667, 0.2616], ["H", 0.8333, 0.5, 0.2616], ["H", 0.0, 0.8333, 0.2616], ["H", 0.0, 0.3333, 0.2616], ["O", 0.8264, 0.1552, 0.646], ["Lu", 0.1062, 0.6437, 0.788], ["O", 0.4874, 0.8712, 0.9087], ["O", 0.1545, 0.3313, 0.6451], ["O", 0.8032, 0.5252, 0.9076], ["O", 0.3867, 0.9751, 0.7802], ["O", 0.3479, 0.9138, 0.7001], ["Ga", 0.6516, 0.3651, 0.9236], ["O", 0.1575, 0.4858, 0.8069], ["Lu", 0.2223, 0.7048, 0.6786], ["O", 0.427, 0.7063, 0.7062], ["O", 0.8449, 0.6704, 0.9622], ["Ga", 0.9911, 0.3313, 0.9511], ["O", 0.6525, 0.3729, 0.7532], ["O", 0.999, 0.4967, 0.9669], ["O", 0.802, 0.0932, 0.6986], ["O", 0.2116, 0.7875, 0.8272], ["Ga", 0.4905, 0.0242, 0.9258], ["O", 0.3757, 0.6623, 0.8615], ["Lu", 0.8629, 0.515, 0.8613], ["Lu", 0.1589, 0.1362, 0.7339], ["O", 0.7665, 0.7208, 0.7872], ["O", 0.3231, 0.5111, 0.9084], ["Ga", 0.2013, 0.5351, 0.8818], ["O", 0.1907, 0.1741, 0.8961], ["Ga", 0.5984, 0.7325, 0.7782], ["Lu", 0.4762, 0.6998, 0.9349], ["O", 0.4769, 0.229, 0.6911], ["Lu", 0.603, 0.4526, 0.7978], ["O", 0.1, 0.3602, 0.8628], ["O", 0.7154, 0.5677, 0.8412], ["Ga", 0.0071, 0.222, 0.7785], ["O", 0.0019, 0.5054, 0.6473], ["O", 0.3141, 0.6634, 0.965], ["O", 0.1392, 0.2759, 0.7052], ["O", 0.9817, 0.8906, 0.8471], ["O", 0.1988, 0.3285, 0.7672], ["O", 0.508, 0.9604, 0.8406], ["O", 0.1172, 0.5141, 0.7027], ["O", 0.9325, 0.502, 0.8183], ["Lu", 0.8607, 0.7192, 0.7317], ["Lu", 0.8279, 0.5226, 0.6728], ["Ga", 0.3589, 0.1746, 0.8845], ["O", 0.837, 0.1675, 0.9642], ["O", 0.4884, 0.0172, 0.647], ["O", 0.2518, 0.6622, 0.7551], ["Lu", 0.6271, 0.9061, 0.8726], ["O", 0.9618, 0.1827, 0.8179], ["Ga", 0.508, 0.1617, 0.7623], ["O", 0.8753, 0.262, 0.7589], ["O", 0.8434, 0.0691, 0.8866], ["O", 0.3171, 0.0781, 0.8494], ["O", 0.6374, 0.8789, 0.7528], ["O", 0.6031, 0.0996, 0.7344], ["Ga", 0.8207, 0.9839, 0.6681], ["Lu", 0.1531, 0.8621, 0.8671], ["O", 0.9834, 0.9983, 0.6456], ["O", 0.4363, 0.698, 0.7997], ["Lu", 0.4255, 0.8602, 0.7394], ["Ga", 0.8363, 0.4003, 0.7424], ["O", 0.8177, 0.3565, 0.7019], ["Ga", 0.7742, 0.0665, 0.7399], ["O", 0.6576, 0.3399, 0.9629], ["Lu", 0.3037, 0.3006, 0.6717], ["O", 0.4954, 0.0011, 0.9646], ["O", 0.6643, 0.8385, 0.6466], ["O", 0.4212, 0.4524, 0.7059], ["O", 0.1656, 0.8495, 0.647], ["Ga", 0.1688, 0.9802, 0.9409], ["O", 0.6479, 0.7313, 0.9013], ["Lu", 0.5231, 0.5691, 0.8645], ["O", 0.9989, 0.7183, 0.6968], ["Lu", 0.8271, 0.8171, 0.9323], ["O", 0.6574, 0.7811, 0.8409], ["O", 0.0062, 0.9897, 0.9616], ["O", 0.6934, 0.556, 0.7067], ["Lu", 0.5683, 0.6585, 0.6817], ["O", 0.4884, 0.4926, 0.6465], ["O", 0.4227, 0.4352, 0.8253], ["Ga", 0.3762, 0.7694, 0.8293], ["O", 0.4921, 0.351, 0.9013], ["O", 0.8451, 0.6937, 0.6449], ["O", 0.8356, 0.8518, 0.6948], ["O", 0.6463, 0.1933, 0.9097], ["O", 0.9461, 0.0567, 0.7545], ["Lu", 0.2714, 0.5023, 0.7293], ["O", 0.3085, 0.1562, 0.9618], ["Ga", 0.3242, 0.4801, 0.7964], ["Lu", 0.0342, 0.1303, 0.8605], ["O", 0.3782, 0.2152, 0.7471], ["O", 0.1637, 0.0332, 0.6925], ["O", 0.3227, 0.0186, 0.9105], ["O", 0.0316, 0.845, 0.9125], ["O", 0.9793, 0.3824, 0.9139], ["Ga", 0.4299, 0.0541, 0.8191], ["O", 0.4888, 0.5346, 0.7677], ["O", 0.4799, 0.4999, 0.9617], ["O", 0.16, 0.8264, 0.9633], ["O", 0.3194, 0.1516, 0.6426], ["O", 0.9348, 0.5911, 0.7553], ["Ga", 0.0067, 0.8648, 0.6719], ["O", 0.0959, 0.6397, 0.8843], ["O", 0.5489, 0.2336, 0.8034], ["O", 0.6818, 0.3341, 0.6462], ["O", 0.8164, 0.3022, 0.8578], ["O", 0.1541, 0.3294, 0.9646], ["Ga", 0.525, 0.3704, 0.722], ["Lu", 0.6337, 0.1581, 0.6829], ["Ga", 0.3258, 0.0327, 0.6735], ["O", 0.6715, 0.8251, 0.9629], ["Ga", 0.8106, 0.7672, 0.8278], ["O", 0.3398, 0.6668, 0.6459], ["Lu", 0.3118, 0.3369, 0.933], ["Ga", 0.8279, 0.233, 0.8938], ["Lu", 0.9971, 0.3237, 0.6793], ["Lu", 0.0065, 0.635, 0.9311], ["Ga", 0.9882, 0.3658, 0.8301]]}, "structure_after_r2scan": {"lattice_angstrom": [[9.228, 5.328, 0.0], [-9.228, 5.328, 0.0], [0.0, 0.0, 44.998]], "sites_fractional": [["Si", 0.0031, 0.5022, 0.61], ["Si", 0.1679, 0.8361, 0.609], ["Si", 0.9999, 0.0016, 0.6081], ["Si", 0.1668, 0.3348, 0.6083], ["Si", 0.3352, 0.6677, 0.6099], ["Si", 0.3327, 0.1632, 0.6071], ["Si", 0.5003, 0.5007, 0.6094], ["Si", 0.6655, 0.8345, 0.6095], ["Si", 0.4992, 0.0033, 0.6103], ["Si", 0.6697, 0.3329, 0.6099], ["Si", 0.8353, 0.6719, 0.6087], ["Si", 0.8322, 0.166, 0.6091], ["C", 0.1677, 0.6686, 0.5958], ["C", 0.3336, 0.9986, 0.5943], ["C", 0.1665, 0.1674, 0.5947], ["C", 0.3343, 0.5009, 0.595], ["C", 0.5009, 0.8363, 0.596], ["C", 0.5017, 0.3335, 0.5958], ["C", 0.6664, 0.6682, 0.5956], ["C", 0.8328, 0.0002, 0.5952], ["C", 0.6671, 0.1666, 0.5953], ["C", 0.8352, 0.5028, 0.5959], ["C", 0.0021, 0.8364, 0.5949], ["C", 0.999, 0.3339, 0.5955], ["Si", 0.1667, 0.667, 0.5535], ["Si", 0.3335, 0.9991, 0.5528], ["Si", 0.1664, 0.1667, 0.5528], ["Si", 0.3336, 0.5003, 0.5533], ["Si", 0.5002, 0.8341, 0.5537], ["Si", 0.5006, 0.3336, 0.5534], ["Si", 0.6662, 0.6668, 0.5533], ["Si", 0.8329, 0.9999, 0.5531], ["Si", 0.6665, 0.1663, 0.5534], ["Si", 0.8338, 0.5004, 0.5536], ["Si", 0.0005, 0.8338, 0.553], ["Si", 0.9995, 0.3336, 0.5533], ["C", 0.1667, 0.5, 0.5392], ["C", 0.3333, 0.8333, 0.5392], ["C", 0.1667, 1.0, 0.5392], ["C", 0.3333, 0.3333, 0.5392], ["C", 0.5, 0.6667, 0.5392], ["C", 0.5, 0.1667, 0.5392], ["C", 0.6667, 0.5, 0.5392], ["C", 0.8333, 0.8333, 0.5392], ["C", 0.6667, 1.0, 0.5392], ["C", 0.8333, 0.3333, 0.5392], ["C", 0.0, 0.6667, 0.5392], ["C", 0.0, 0.1667, 0.5392], ["Si", 0.1667, 0.5, 0.4971], ["Si", 0.3333, 0.8333, 0.4971], ["Si", 0.1667, 1.0, 0.4971], ["Si", 0.3333, 0.3333, 0.4971], ["Si", 0.5, 0.6667, 0.4971], ["Si", 0.5, 0.1667, 0.4971], ["Si", 0.6667, 0.5, 0.4971], ["Si", 0.8333, 0.8333, 0.4971], ["Si", 0.6667, 1.0, 0.4971], ["Si", 0.8333, 0.3333, 0.4971], ["Si", 0.0, 0.6667, 0.4971], ["Si", 0.0, 0.1667, 0.4971], ["C", 0.1667, 0.6667, 0.4831], ["C", 0.3333, 0.0, 0.4831], ["C", 0.1667, 0.1667, 0.4831], ["C", 0.3333, 0.5, 0.4831], ["C", 0.5, 0.8333, 0.4831], ["C", 0.5, 0.3333, 0.4831], ["C", 0.6667, 0.6667, 0.4831], ["C", 0.8333, 0.0, 0.4831], ["C", 0.6667, 0.1667, 0.4831], ["C", 0.8333, 0.5, 0.4831], ["C", 0.0, 0.8333, 0.4831], ["C", 0.0, 0.3333, 0.4831], ["Si", 0.1667, 0.6667, 0.4411], ["Si", 0.3333, 0.0, 0.4411], ["Si", 0.1667, 0.1667, 0.4411], ["Si", 0.3333, 0.5, 0.4411], ["Si", 0.5, 0.8333, 0.4411], ["Si", 0.5, 0.3333, 0.4411], ["Si", 0.6667, 0.6667, 0.4411], ["Si", 0.8333, 0.0, 0.4411], ["Si", 0.6667, 0.1667, 0.4411], ["Si", 0.8333, 0.5, 0.4411], ["Si", 0.0, 0.8333, 0.4411], ["Si", 0.0, 0.3333, 0.4411], ["C", 1.0, 0.5, 0.4273], ["C", 0.1667, 0.8333, 0.4273], ["C", 0.0, 0.0, 0.4273], ["C", 0.1667, 0.3333, 0.4273], ["C", 0.3333, 0.6667, 0.4273], ["C", 0.3333, 0.1667, 0.4273], ["C", 0.5, 0.5, 0.4273], ["C", 0.6667, 0.8333, 0.4273], ["C", 0.5, 1.0, 0.4273], ["C", 0.6667, 0.3333, 0.4273], ["C", 0.8333, 0.6667, 0.4273], ["C", 0.8333, 0.1667, 0.4273], ["Si", 1.0, 0.5, 0.3852], ["Si", 0.1667, 0.8333, 0.3852], ["Si", 0.0, 0.0, 0.3852], ["Si", 0.1667, 0.3333, 0.3852], ["Si", 0.3333, 0.6667, 0.3852], ["Si", 0.3333, 0.1667, 0.3852], ["Si", 0.5, 0.5, 0.3852], ["Si", 0.6667, 0.8333, 0.3852], ["Si", 0.5, 1.0, 0.3852], ["Si", 0.6667, 0.3333, 0.3852], ["Si", 0.8333, 0.6667, 0.3852], ["Si", 0.8333, 0.1667, 0.3852], ["C", 0.1667, 0.6667, 0.3712], ["C", 0.3333, 0.0, 0.3712], ["C", 0.1667, 0.1667, 0.3712], ["C", 0.3333, 0.5, 0.3712], ["C", 0.5, 0.8333, 0.3712], ["C", 0.5, 0.3333, 0.3712], ["C", 0.6667, 0.6667, 0.3712], ["C", 0.8333, 0.0, 0.3712], ["C", 0.6667, 0.1667, 0.3712], ["C", 0.8333, 0.5, 0.3712], ["C", 0.0, 0.8333, 0.3712], ["C", 0.0, 0.3333, 0.3712], ["H", 0.1667, 0.6667, 0.3474], ["H", 0.3333, 0.0, 0.3474], ["H", 0.1667, 0.1667, 0.3474], ["H", 0.3333, 0.5, 0.3474], ["H", 0.5, 0.8333, 0.3474], ["H", 0.5, 0.3333, 0.3474], ["H", 0.6667, 0.6667, 0.3474], ["H", 0.8333, 0.0, 0.3474], ["H", 0.6667, 0.1667, 0.3474], ["H", 0.8333, 0.5, 0.3474], ["H", 0.0, 0.8333, 0.3474], ["H", 0.0, 0.3333, 0.3474], ["Si", 0.9989, 0.4993, 0.003], ["Si", 0.1666, 0.8307, 0.0005], ["Si", 0.0016, 0.9981, 0.9988], ["Si", 0.1668, 0.3323, 0.0018], ["Si", 0.3293, 0.6654, 0.9999], ["Si", 0.3307, 0.1633, 0.9994], ["Si", 0.4976, 0.4994, 0.9986], ["Si", 0.668, 0.8314, 0.9995], ["Si", 0.4999, 0.9992, 0.9999], ["Si", 0.6644, 0.3325, 0.9986], ["Si", 0.8354, 0.6651, 0.9989], ["Si", 0.8299, 0.1625, 0.0003], ["C", 0.1653, 0.6662, 0.015], ["C", 0.3324, 0.9988, 0.0136], ["C", 0.1658, 0.1646, 0.0137], ["C", 0.3328, 0.4996, 0.014], ["C", 0.5005, 0.832, 0.0134], ["C", 0.4972, 0.3317, 0.0125], ["C", 0.6669, 0.6638, 0.0128], ["C", 0.8343, 0.9979, 0.0132], ["C", 0.6657, 0.1667, 0.0136], ["C", 0.8307, 0.4982, 0.0139], ["C", 0.0001, 0.8323, 0.0137], ["C", 0.9987, 0.3307, 0.0147], ["Si", 0.1667, 0.6671, 0.0564], ["Si", 0.3331, 1.0, 0.0558], ["Si", 0.1664, 0.1658, 0.0559], ["Si", 0.3336, 0.5001, 0.0559], ["Si", 0.5003, 0.833, 0.0555], ["Si", 0.4992, 0.3329, 0.0553], ["Si", 0.6666, 0.6658, 0.0553], ["Si", 0.8336, 0.9993, 0.0556], ["Si", 0.6665, 0.1669, 0.0556], ["Si", 0.8322, 0.4997, 0.0559], ["Si", 0.9997, 0.8331, 0.0557], ["Si", 0.9996, 0.3326, 0.0564], ["C", 0.1667, 0.5, 0.0698], ["C", 0.3333, 0.8333, 0.0698], ["C", 0.1667, 1.0, 0.0698], ["C", 0.3333, 0.3333, 0.0698], ["C", 0.5, 0.6667, 0.0698], ["C", 0.5, 0.1667, 0.0698], ["C", 0.6667, 0.5, 0.0698], ["C", 0.8333, 0.8333, 0.0698], ["C", 0.6667, 1.0, 0.0698], ["C", 0.8333, 0.3333, 0.0698], ["C", 0.0, 0.6667, 0.0698], ["C", 0.0, 0.1667, 0.0698], ["Si", 0.1667, 0.5, 0.1119], ["Si", 0.3333, 0.8333, 0.1119], ["Si", 0.1667, 1.0, 0.1119], ["Si", 0.3333, 0.3333, 0.1119], ["Si", 0.5, 0.6667, 0.1119], ["Si", 0.5, 0.1667, 0.1119], ["Si", 0.6667, 0.5, 0.1119], ["Si", 0.8333, 0.8333, 0.1119], ["Si", 0.6667, 1.0, 0.1119], ["Si", 0.8333, 0.3333, 0.1119], ["Si", 0.0, 0.6667, 0.1119], ["Si", 0.0, 0.1667, 0.1119], ["C", 0.1667, 0.6667, 0.1259], ["C", 0.3333, 0.0, 0.1259], ["C", 0.1667, 0.1667, 0.1259], ["C", 0.3333, 0.5, 0.1259], ["C", 0.5, 0.8333, 0.1259], ["C", 0.5, 0.3333, 0.1259], ["C", 0.6667, 0.6667, 0.1259], ["C", 0.8333, 0.0, 0.1259], ["C", 0.6667, 0.1667, 0.1259], ["C", 0.8333, 0.5, 0.1259], ["C", 0.0, 0.8333, 0.1259], ["C", 0.0, 0.3333, 0.1259], ["Si", 0.1667, 0.6667, 0.1679], ["Si", 0.3333, 0.0, 0.1679], ["Si", 0.1667, 0.1667, 0.1679], ["Si", 0.3333, 0.5, 0.1679], ["Si", 0.5, 0.8333, 0.1679], ["Si", 0.5, 0.3333, 0.1679], ["Si", 0.6667, 0.6667, 0.1679], ["Si", 0.8333, 0.0, 0.1679], ["Si", 0.6667, 0.1667, 0.1679], ["Si", 0.8333, 0.5, 0.1679], ["Si", 0.0, 0.8333, 0.1679], ["Si", 0.0, 0.3333, 0.1679], ["C", 1.0, 0.5, 0.1817], ["C", 0.1667, 0.8333, 0.1817], ["C", 0.0, 0.0, 0.1817], ["C", 0.1667, 0.3333, 0.1817], ["C", 0.3333, 0.6667, 0.1817], ["C", 0.3333, 0.1667, 0.1817], ["C", 0.5, 0.5, 0.1817], ["C", 0.6667, 0.8333, 0.1817], ["C", 0.5, 1.0, 0.1817], ["C", 0.6667, 0.3333, 0.1817], ["C", 0.8333, 0.6667, 0.1817], ["C", 0.8333, 0.1667, 0.1817], ["Si", 1.0, 0.5, 0.2238], ["Si", 0.1667, 0.8333, 0.2238], ["Si", 0.0, 0.0, 0.2238], ["Si", 0.1667, 0.3333, 0.2238], ["Si", 0.3333, 0.6667, 0.2238], ["Si", 0.3333, 0.1667, 0.2238], ["Si", 0.5, 0.5, 0.2238], ["Si", 0.6667, 0.8333, 0.2238], ["Si", 0.5, 1.0, 0.2238], ["Si", 0.6667, 0.3333, 0.2238], ["Si", 0.8333, 0.6667, 0.2238], ["Si", 0.8333, 0.1667, 0.2238], ["C", 0.1667, 0.6667, 0.2378], ["C", 0.3333, 0.0, 0.2378], ["C", 0.1667, 0.1667, 0.2378], ["C", 0.3333, 0.5, 0.2378], ["C", 0.5, 0.8333, 0.2378], ["C", 0.5, 0.3333, 0.2378], ["C", 0.6667, 0.6667, 0.2378], ["C", 0.8333, 0.0, 0.2378], ["C", 0.6667, 0.1667, 0.2378], ["C", 0.8333, 0.5, 0.2378], ["C", 0.0, 0.8333, 0.2378], ["C", 0.0, 0.3333, 0.2378], ["H", 0.1667, 0.6667, 0.2616], ["H", 0.3333, 0.0, 0.2616], ["H", 0.1667, 0.1667, 0.2616], ["H", 0.3333, 0.5, 0.2616], ["H", 0.5, 0.8333, 0.2616], ["H", 0.5, 0.3333, 0.2616], ["H", 0.6667, 0.6667, 0.2616], ["H", 0.8333, 0.0, 0.2616], ["H", 0.6667, 0.1667, 0.2616], ["H", 0.8333, 0.5, 0.2616], ["H", 0.0, 0.8333, 0.2616], ["H", 0.0, 0.3333, 0.2616], ["O", 0.8303, 0.1548, 0.6461], ["Lu", 0.1274, 0.641, 0.7879], ["O", 0.5004, 0.8704, 0.9086], ["O", 0.1645, 0.3299, 0.6446], ["O", 0.82, 0.5229, 0.9075], ["O", 0.4133, 0.9748, 0.7809], ["O", 0.3657, 0.9128, 0.6996], ["Ga", 0.6661, 0.366, 0.9236], ["O", 0.1756, 0.4789, 0.8054], ["Lu", 0.2234, 0.7054, 0.6784], ["O", 0.4577, 0.7092, 0.7073], ["O", 0.8506, 0.6695, 0.9621], ["Ga", 0.9953, 0.3291, 0.9511], ["O", 0.6739, 0.3698, 0.7532], ["O", 0.0, 0.4934, 0.9664], ["O", 0.8216, 0.0929, 0.6987], ["O", 0.2308, 0.7832, 0.8276], ["Ga", 0.5039, 0.0237, 0.9258], ["O", 0.3957, 0.6582, 0.8608], ["Lu", 0.887, 0.5133, 0.8617], ["Lu", 0.1818, 0.1394, 0.7332], ["O", 0.7933, 0.7223, 0.7878], ["O", 0.3363, 0.5095, 0.9084], ["Ga", 0.2197, 0.5353, 0.8814], ["O", 0.2081, 0.1753, 0.8953], ["Ga", 0.6237, 0.7339, 0.7791], ["Lu", 0.4842, 0.697, 0.9355], ["O", 0.4901, 0.2269, 0.6908], ["Lu", 0.6302, 0.4542, 0.7983], ["O", 0.1191, 0.3611, 0.8621], ["O", 0.7393, 0.5674, 0.8421], ["Ga", 0.0341, 0.2266, 0.7779], ["O", 0.009, 0.5031, 0.6469], ["O", 0.3185, 0.6632, 0.9643], ["O", 0.1607, 0.2776, 0.704], ["O", 0.0062, 0.8933, 0.8471], ["O", 0.2257, 0.3317, 0.766], ["O", 0.5307, 0.9564, 0.8405], ["O", 0.136, 0.5131, 0.702], ["O", 0.9517, 0.4988, 0.8179], ["Lu", 0.8806, 0.7169, 0.7316], ["Lu", 0.8372, 0.5167, 0.6719], ["Ga", 0.3773, 0.1761, 0.8847], ["O", 0.8389, 0.1674, 0.964], ["O", 0.494, 0.0197, 0.6466], ["O", 0.2716, 0.6643, 0.7544], ["Lu", 0.6431, 0.8993, 0.8732], ["O", 0.9841, 0.1811, 0.8171], ["Ga", 0.5318, 0.1607, 0.7629], ["O", 0.8997, 0.263, 0.7581], ["O", 0.8581, 0.0661, 0.8867], ["O", 0.3435, 0.0772, 0.8499], ["O", 0.6625, 0.8819, 0.7541], ["O", 0.6236, 0.0983, 0.7341], ["Ga", 0.8299, 0.9813, 0.6678], ["Lu", 0.1763, 0.8651, 0.8676], ["O", 0.9892, 0.9953, 0.6455], ["O", 0.4553, 0.6949, 0.799], ["Lu", 0.4488, 0.8597, 0.7387], ["Ga", 0.8568, 0.3988, 0.7417], ["O", 0.8332, 0.3542, 0.7012], ["Ga", 0.7964, 0.0668, 0.7401], ["O", 0.6589, 0.3368, 0.9627], ["Lu", 0.3255, 0.3118, 0.6704], ["O", 0.4981, 0.9996, 0.9644], ["O", 0.6709, 0.8381, 0.6467], ["O", 0.4434, 0.4525, 0.7062], ["O", 0.1674, 0.8457, 0.6463], ["Ga", 0.1785, 0.9811, 0.9411], ["O", 0.6588, 0.7282, 0.9018], ["Lu", 0.5423, 0.564, 0.8653], ["O", 0.0117, 0.7129, 0.6956], ["Lu", 0.838, 0.8199, 0.933], ["O", 0.6779, 0.7777, 0.8409], ["O", 0.0124, 0.9914, 0.9616], ["O", 0.7121, 0.552, 0.7075], ["Lu", 0.5963, 0.6607, 0.6825], ["O", 0.4984, 0.499, 0.6461], ["O", 0.4468, 0.4348, 0.8253], ["Ga", 0.3969, 0.7671, 0.8289], ["O", 0.5078, 0.3543, 0.901], ["O", 0.8453, 0.6879, 0.6451], ["O", 0.8424, 0.8429, 0.6941], ["O", 0.6586, 0.1929, 0.9094], ["O", 0.9719, 0.0595, 0.754], ["Lu", 0.2928, 0.5056, 0.7285], ["O", 0.3135, 0.1558, 0.9619], ["Ga", 0.349, 0.4796, 0.7961], ["Lu", 0.0494, 0.1285, 0.8605], ["O", 0.3989, 0.2103, 0.7475], ["O", 0.1707, 0.0195, 0.6935], ["O", 0.3353, 0.0183, 0.9107], ["O", 0.0437, 0.8469, 0.9124], ["O", 0.9919, 0.3761, 0.9132], ["Ga", 0.4576, 0.0556, 0.8196], ["O", 0.5185, 0.536, 0.7682], ["O", 0.4844, 0.5005, 0.9618], ["O", 0.1653, 0.8264, 0.9635], ["O", 0.3212, 0.1484, 0.6431], ["O", 0.9563, 0.5895, 0.7547], ["Ga", 0.016, 0.8611, 0.6712], ["O", 0.1169, 0.642, 0.8852], ["O", 0.5751, 0.2349, 0.8039], ["O", 0.6873, 0.3323, 0.6459], ["O", 0.8331, 0.298, 0.8573], ["O", 0.1588, 0.3281, 0.9643], ["Ga", 0.5416, 0.3665, 0.7228], ["Lu", 0.6476, 0.1535, 0.6821], ["Ga", 0.3394, 0.0352, 0.6743], ["O", 0.6778, 0.8259, 0.9629], ["Ga", 0.8342, 0.7669, 0.8285], ["O", 0.3376, 0.6682, 0.6454], ["Lu", 0.3203, 0.3352, 0.9336], ["Ga", 0.8392, 0.2284, 0.8936], ["Lu", 0.0126, 0.3213, 0.6791], ["Lu", 0.0209, 0.6393, 0.9316], ["Ga", 0.0064, 0.3622, 0.8294]]}, "definitions": "The barrier for holes is the channel's valence edge less the insulator's, and that for electrons is the insulator's conduction edge less the channel's. By our own rule, the glass's valence edge passes over one filled level for every 20 anions, which in oxides usually puts it 0.2 to 0.7 eV under the highest, and with nitrogen can put it further. Its conduction edge passes over up to as many empty levels that are spread over fewer than ten atoms.", "run_times": ["r²SCAN and HSE06 on the channel's crystal (8 atoms): 8 s on 16 vCPUs (Intel Xeon).", "melt, quench and vibrations of the glass with PET-MAD, 6 runs (110 atoms): 928 to 1,923 s each on 4 vCPUs (Intel Xeon).", "r²SCAN relaxation of the glass in the DFT code, 6 runs (110 atoms): 192 to 613 s each on 16 vCPUs (AMD EPYC, Intel Xeon).", "levels of the glass in the DFT code, once with HSE06 and twice with dielectric-dependent PBE0, 6 runs (110 atoms): 527 to 960 s each on 16 vCPUs (AMD EPYC, Intel Xeon).", "melt and quench of the insulator on the channel with PET-MAD, 10 runs (285 atoms): 599 to 1,773 s each on 16 vCPUs (AMD EPYC, Intel Xeon).", "r²SCAN relaxation of the stack in the DFT code, 10 runs (381 atoms): 177 to 664 s each on 16 vCPUs (AMD EPYC, Intel Xeon)."]}